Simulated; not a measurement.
{"formula": "Ti3Al", "space_group": "Pmmn", "property": "dilute substitutional solute", "of": {"solute": "Ba"}, "method": {"name": "r²SCAN supercell, relaxed in a fixed cell and corrected for its strain", "program": "dft", "known_error": "In pure non-magnetic metals, plain r²SCAN missed 22 measured heats of solution by 0.13 eV on average and up to 0.5, 32 changes of volume by 0.6 Å³ and up to 3.8, with transition metals' the worst, and 18 bindings with a vacancy by 0.07 eV and up to 0.2, and all three heats at saturation were 0.3 to 0.7 eV too high; no compound was checked; no magnet was checked in this functional."}, "notes": ["One atom of Ba took the place of one of Ti or Al in an antiferromagnetic supercell of 64 atoms that repeats every 10.8 Å, and the atoms were relaxed in the fixed cell. Each of three unlike sites was calculated.", "An element's sites are numbered in the order in which the structure lists them."], "caution": "Some of these results are doubtful; see the notes after them.", "values": {"heat_of_solution_from_its_element_eV": null, "heat_of_solution_at_saturation_eV": null, "change_of_volume_Å3_per_solute_atom": null}, "structure": {"origin_choice": 2, "cell": {"a": 4.642, "b": 5.589, "c": 5.149}, "sites": [["Ti", "2a", 0.25, 0.25, 0.1387], ["Ti", "4e", 0.25, 0.0024, 0.6524], ["Al", "2b", 0.25, 0.75, 0.1644]], "relaxed_in": "r²SCAN", "starting_structure": "a calculated one from the Open Quantum Materials Database"}, "ground_state": {"method": "r²SCAN", "program": "dft", "energy_above_hull_meV_per_atom": 13, "magnetic_order": "antiferromagnetic"}, "notes_on_the_results": {"notes": ["Those differ slightly, which adds to the error of any difference between the runs, and can by itself fail a check.", "With the Ba on Ti2, a check fails. It changes the moments of atoms over 5.1 Å away by up to 0.6 μB, so the supercell has left the crystal's magnetic state. With the Ba on Ti1, a check fails. It changes the moments of atoms over 5.1 Å away by up to 0.4 μB, so the supercell has left the crystal's magnetic state. With the Ba on Al, a check fails. It changes the moments of atoms over 5.0 Å away by up to 0.5 μB, so the supercell has left the crystal's magnetic state. So the numbers below are only as calculated, and none counts as a value.", "Its heat of solution on Ti2 is 3.93 eV, counted from bcc Ba (space group Im-3m). That is for the growth of the host that favours the solute most, with a chemical potential, counted from the element at 0 K, of −0.11 eV for Ti, in equilibrium with solid Ti₂Al (structure by analogy). The heat would be 4.12 eV on Ti1 and 4.34 eV on Al, in the growth that favours each. So those differences needn't be site preferences. The Ba prefers the site of Ti2 to that of Al by 0.74 eV where the host is grown poorest in Ti, and the site of Ti2 to that of Al by 0.30 eV where it is poorest in Al. None of the compounds of Ba that were calculated would form first in that growth, so the heat at saturation is the same. The higher the heat at saturation, the less dissolves.", "With the Ba on Ti2, relaxing moves the nearest atoms: 8 Ti by 0.03 to 0.21 Å outwards; 4 Al by 0.08 to 0.20 Å outwards. The Ba ends 0.19 Å off the site, and as nearest neighbours has 8 Ti at 2.84 to 3.08 Å and 4 Al at 3.03 to 3.24 Å. By the cell's stress and the host's bulk modulus, each atom of Ba would swell the crystal by 14.7 Å³, or 88% of a mean atom's volume. For the fixed cell's strain, 0.05 eV has been taken off its energy there. For a large misfit, larger cells changed the heats by up to 0.2 eV in our three tests, and may change them by more. The Ba itself has next to no moment. The cell has a net moment of 4.79 μB.", "No site between the atoms was calculated. Each cell was relaxed again after the Ba had been pushed 0.3 Å off its place, so that no symmetry could hold it. That relaxation gained 0.03 eV for the lone Ba on Ti1, but a later run or check failed there, so the results above leave that out. A lower form may still have been missed. Zero-point motion and the entropy of vibrations are left out.", "The remaining notes are on the crystal's structure and ground state.", "The crystal lies 13 meV per atom above another structure of this formula, one from the Materials Project in space group P6_3/mmc.", "DFT often gives a metal weak moments that the real one lacks, so this one's may not be real."]}, "run_times": {"this_property": ["Choice of a supercell: 2 s on 16 vCPUs (Intel Xeon).", "r²SCAN single point, 8 runs (spin-polarised): from 41 s (8 atoms, 1,512 k-points) to 29 min (64 atoms, 189 k-points) on 16 vCPUs, summing to 1.7 h.", "r²SCAN relaxation in a fixed cell, 10 runs (64 atoms, 16 k-points, spin-polarised): from 1.8 min (4 steps) to 54 min (12 steps) on 16 vCPUs, summing to 93 min.", "r²SCAN relaxation in a fixed cell (64 atoms, 16 k-points, spin-polarised, 7 steps): 36 min on 16 vCPUs (AMD EPYC).", "Together these used 61 vCPU-hours.", "Its runs, timed or not, include those on the perfect crystal, but not any shared ones behind its elements' energies and its competing phases."]}}